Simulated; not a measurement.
{"formula": "K2La2USe6", "space_group": "C2/m", "property": "orbital make-up of the electronic states", "method": {"name": "r²SCAN+rVV10, with Löwdin's projections of the states", "program": "our DFT code", "known_error": "In our tests on 61 crystals, our DFT code and VASP agreed within 0.05 eV on a centre and 1 point on a share nine times in ten, but another choice of orbitals often changes a share by 10 to 60% of itself, and typically moves a centre by 0.1 eV, or by 0.3 for an early metal's d and 0.7 for a metal's p."}, "notes": ["Our DFT code projects the states on free atoms' orbitals, made orthogonal by Löwdin's method, and our own script averages over energy, so counts and shares are approximate.", "A shell's centre is the mean energy of the middle 80% of its filled states, over all its element's atoms, and its marks are the means around their 10% and 90% points. Its count includes its share of the bonds, so a formally empty shell has one too.", "Energies are from the valence-band top, and states are counted down to −12 eV, or −17 for K 3p, La 5d, U 6d and Se 4p. A shell may have gaps between its marks, so its centre is a mean and needn't be a level. Weight in a distant band can pull a mark far out, and the centre too.", "In reality the 5f states of U are much changed by spin–orbit coupling and by correlation, which are left out, so their figures are only a rough guide.", "The shares of the highest filled and the lowest empty state are means over any states that are degenerate with them. Those within 0.3 eV can differ, since a flatter band nearby can outweigh that state.", "The rest of the states lies in shells that aren't named, such as most elements' outer s, or in no orbital, as between the atoms. Most metals' empty p shells aren't projected on, so their neighbours' counts and shares take in part of that weight.", "The d shells of La and U are wide enough to take in part of the neighbours' states, so their weight in the filled states can be too high.", "The f shell of La is empty in the free atom, so its count is mixed in from other states, and its weight in the filled states depends much on the projection.", "These states are calculated without spin–orbit coupling, which would split Se 4p.", "The remaining notes are on the crystal's structure and ground state.", "A partly filled 5f shell has several states in r²SCAN, and a calculation can end in one that is up to 0.1 eV per atom above the lowest, with another gap and another ranking of the magnetic orders.", "The ground state's moments on uranium are the spins alone, without the orbital moments that spin–orbit coupling brings. The real moments on uranium, and their order, may be quite different, or they may vanish.", "r²SCAN puts the filled 5f levels of uranium too high and the empty ones too low, so the real gap may be much wider than r²SCAN's.", "With spin–orbit coupling a gap in r²SCAN+rVV10 is usually too narrow, so it needn't be nearer the real one than the gap without.", "r²SCAN+rVV10 can choose the wrong magnetic order, or give one to a crystal that really has none."], "caution": "The crystal's structure or ground state is in some doubt; see the notes after the results.", "structure": {"cell": {"a": 7.546, "b": 12.969, "c": 7.988, "beta": 108.56}, "sites": [["K", "4g", 0, 0.1705, 0], ["La", "4h", 0, 0.3341, 0.5], ["U", "2c", 0, 0, 0.5], ["Se", "4i", 0.2437, 0, 0.2925], ["Se", "8j", 0.2287, 0.1603, 0.708]], "relaxed_in": "r²SCAN+rVV10", "starting_structure": "a calculated one from the Alexandria database"}, "values": {"filled_shells": {"K 3p": {"electrons_per_atom": 6.0, "centre_eV": -13.74, "lower_mark_eV": -13.8, "upper_mark_eV": -13.6}, "La 5d": {"electrons_per_atom": 1.7, "centre_eV": null, "lower_mark_eV": null, "upper_mark_eV": -1.6}, "La 4f": {"electrons_per_atom": 0.2, "centre_eV": -1.55, "lower_mark_eV": -3.4, "upper_mark_eV": -1.0}, "U 6d": {"electrons_per_atom": 2.3, "centre_eV": null, "lower_mark_eV": null, "upper_mark_eV": -2.0}, "U 5f": {"electrons_per_atom": 2.9, "centre_eV": -0.58, "lower_mark_eV": -1.9, "upper_mark_eV": 0.0}, "Se 4p": {"electrons_per_atom": 4.7, "centre_eV": -2.06, "lower_mark_eV": -3.1, "upper_mark_eV": -1.2}}, "shares_within_0.3_eV_of_the_valence_band_top_percent": {"U 5f": 85, "Se 4p": 11, "La 5d": 2, "La 4f": 1, "the rest": 1}, "shares_within_0.3_eV_of_the_conduction_band_bottom_percent": {"U 5f": 78, "Se 4p": 12, "La 5d": 5, "La 4f": 2, "the rest": 3}, "shares_of_the_highest_filled_state_percent": {"U 5f": 80, "Se 4p": 16, "La 4f": 1, "La 5d": 1, "the rest": 1}, "shares_of_the_lowest_empty_state_percent": {"U 5f": 80, "La 5d": 9, "Se 4p": 8, "La 4f": 1, "the rest": 3}}, "ground_state": {"method": "r²SCAN+rVV10", "program": "our DFT code", "energy_above_hull_meV_per_atom": 49, "magnetic_order": "antiferromagnetic", "kind_of_order_is_decided_in_this_method": false}, "notes_on_the_results": {"notes": ["Part of La 5d lies far down, among the s bands, which pull its lower mark down to −10.9 eV, and can pull its centre too, which comes out at −3.11 eV, so neither is given as a value.", "Part of U 6d lies far down, among the s bands, which pull its lower mark down to −12.1 eV, and can pull its centre too, which comes out at −3.84 eV, so neither is given as a value.", "The highest energy at which K 3p holds most of the states is −13.65 eV, and the next band begins 1.00 eV above that.", "The remaining notes are on the crystal's structure and ground state.", "The magnetic order is undecided, since the lowest states are too close to rank with confidence.", "The gap depends on the order: in r²SCAN+rVV10 and on the same k-points, another state, with a net moment of 2.0 μB per formula unit, has a gap that is 0.09 eV narrower.", "In its magnetic order, a distortion strains the crystal by up to 0.2%, which is averaged out in the structure that is given.", "The ground state's band edges weren't searched for again with spin–orbit coupling, so its gap with that may be too wide."]}, "run_times": {"this_property": ["Our DFT code, r²SCAN+rVV10 single point with density of states (22 atoms, 48 k-points, 320-point k-mesh for the density of states, spin-polarised): 18 min on 16 vCPUs (Intel Xeon)."]}}